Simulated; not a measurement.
{"formula": "Ru2MoGa", "space_group": "Fm-3m", "property": "Mössbauer parameters", "of": {"nucleus": "99Ru"}, "method": {"name": "r²SCAN", "program": "dft", "known_error": "In our tests its isomer shifts missed 11 measured ones by 0.06 mm/s on average, of a range of 1.9."}, "notes": ["The parameters are for atoms at rest. Velocities are for the γ ray of 89.4 keV. The coupling is eQVzz, for the excited level's tabulated quadrupole moment Q of +231 mb (Stone, IAEA, INDC(NDS)-0833, 2021).", "The hyperfine field rests on the calculated magnetic order, leaves out its orbital and dipolar parts, which can be as large, and isn't given as a value. In our tests on two oxides, with parallel spins, it was 0.9 and 2.9 times the measured one.", "The isomer shift is against Ru metal, from the density at the nucleus by a straight line that is fitted to the measured shifts of 11 sites. Four of those are complex ions, which we calculated in salts of our own choice. We haven't compared this nucleus's calculated couplings with measured ones.", "The gradients are those of the magnetic state, whose order, uneven filling of the orbitals or slight distortion can give a site a gradient or an asymmetry that the structure's symmetry forbids.", "The remaining notes are on the crystal's structure and ground state.", "r²SCAN can give a metal moments that are too large, or that the real one lacks, and can choose the wrong order."], "values": {"sites": {"Ru": {"isomer_shift_mm_per_s": -0.35, "quadrupole_coupling_mm_per_s": 0.02, "Vzz_1e21_V_per_m2": 0.24, "asymmetry": 0, "Vzz_axis": "along ⟨100⟩", "contact_hyperfine_field_T": null}}}, "structure": {"cell": {"a": 6.095}, "sites": [["Ru", "8c", 0.25, 0.25, 0.25], ["Mo", "4a", 0, 0, 0], ["Ga", "4b", 0.5, 0.5, 0.5]], "relaxed_in": "r²SCAN", "starting_structure": "a calculated one from the Alexandria database"}, "ground_state": {"method": "r²SCAN", "program": "dft", "energy_above_hull_meV_per_atom": 63, "magnetic_order": "antiferromagnetic"}, "notes_on_the_results": {"notes": ["At Ru the calculation gives a contact hyperfine field of zero.", "By Löwdin's projections, Ru's d orbitals hold 7.37 electrons, and dxy + dx²−y² − (dxz + dyz)/2 − dz² is 0.00, with z along the axis of Vzz. These counts move charge from anions to cations, so they compare only between sites with like neighbours, and to about 0.03 electron. A positive imbalance makes Vzz more positive, but uneven p orbitals, which aren't counted, often outweigh it.", "The structure's symmetry would allow no gradient at Ru, but the magnetic order, or a distortion too slight to be shown, breaks that symmetry."]}, "run_times": {"this_property": ["r²SCAN single point with electric field gradients, 2 runs (8 atoms, spin-polarised): 27 s (1,694 k-points) and 59 s (3,528 k-points) on 16 vCPUs.", "r²SCAN single point (8 atoms, 2,048 k-points, spin-polarised): 44 s on 16 vCPUs (AMD EPYC).", "Together these used 35 vCPU-minutes."]}}